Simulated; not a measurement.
{"step": "Mo(C6H6)* → Mo(cyclo[CCHCHCHCHCH])* + H*", "abbreviations": {"C6H6": "benzene, C6H6"}, "face": "Mo(110)", "about": "Part of a network of reactions for the thermal atomic layer deposition of Mo on itself. The slab was cut from the crystal at rev-vdW-DF2's lattice (a = 3.149 Å), and is 6.7 Å thick, with its lowest 50% of atoms held. In rev-vdW-DF2's tests of this slab with Cl, CO and an adatom, a finer k-mesh than the energies' moved an energy of adsorption by up to 0.03 eV (1.5%), a wider cell (where the site was the same) by 0.02 eV (0.8%), and more held layers by 0.02 eV (0.9%), where the percentages are of those energies' mean size. ", "method": "Plane-wave PAW DFT in our DFT code. rev-vdW-DF2 made the structures and vibrations, from starts that learned potentials proposed, and r²SCAN+rVV10, optB88-vdW and RPBE are single points on those structures. optB88-vdW is close kin to rev-vdW-DF2, so their agreement shows little, and RPBE has no dispersion, so it binds large fragments too weakly. A star marks what is adsorbed. Each fragment is alone in its cell on a clean face, where a film that grows is crowded and rough. Energies are electronic, with no zero-point energy unless they say so. The slab is Mo64, with its lowest 32 atoms held, in a cell of 1.12 nm² by 25 Å, with a dipole correction. Its k-mesh is 2×2 shifted for structures and 3×3 for energies, which are extrapolated from a Gaussian smearing of 0.2 eV. Each energy had a search for lower electronic states. rev-vdW-DF2's also tested for a magnet, and the other methods have spin only where it found one. Wavenumbers are with the slab held still, so by the reduced mass the stretch of a bond to one of its atoms is too low, by up to about half where that atom is much the lighter. Reactants and products are each at their lowest found, and apart, from runs that aren't among those timed here. Atoms count as bonded within 1.22 times the sum of their covalent radii plus 0.1 Å, and hollows of different stacking aren't told apart.", "search": "The learned potential PET-MAD began 18 scans and 40 guesses with the bonds half made, and refined the lowest, which it also tried at 24 other places. Another learned potential climbed from 32 copies of the lowest tops. A second search began from a low pose of Mo(C6H6)* that DFT had relaxed. DFT tried 5 of the lowest paths, and a lower one may exist. Moves between sites and conformers are taken to be faster than the step. One calculator jumped between all these structures, which is the likely cause of any warning on its trajectory's energy.", "known_errors": ["Against 15 barriers of small molecules on Ru, Rh, Ir and NiAl, derived from measurements (three are those of functionals that match molecular beams, one of them RPBE), the mean absolute error was 0.41 eV (46% of the mean size) in rev-vdW-DF2, 0.50 (55%) in r²SCAN+rVV10, 0.35 (39%) in optB88-vdW and 0.16 (18%) in RPBE. On average rev-vdW-DF2 put the 7 from the gas 0.56 eV (77%) too low, the 5 splittings on the surface 0.29 eV (31%) too low and the 3 recombinations 0.28 eV (22%) too high. In rev-vdW-DF2, 29 differences between them of over 0.2 eV (0.87 on average) were 58% off, and 86% had the right sign. So rev-vdW-DF2 missed our pass mark (0.2 eV and 25%, with differences under 50% off and 85% right in sign). RPBE met it. Trends between faces are barely tested. No measured case had a halogen, a precursor or a large ligand, or was on Mo or a silicide.", "In all 26 whole reactions that were checked against tabulated enthalpies (of metal halides, carbonyls and RuO₄), all four methods put the way from the gaseous precursor to the film too far uphill, by a mean 1.6 to 1.9 eV a molecule (47% to 57% of the mean size). Their spread doesn't show this error, and how it's shared among the steps is unknown.", "A random 162 steps were searched again on PET-MAD alone, about three times as hard and from another seed. In rev-vdW-DF2 its top was over 0.1 eV lower (about 14% of a typical barrier) in 24, and that much higher in 11. Only 10 of the lower ones were converged saddles that lead to the products, and those were at most 0.5 eV lower.", "As a test of the program alone, VASP made r²SCAN+rVV10 single points on the same structures for 1099 steps of smaller fragments without spin. Its barriers differed from our DFT code's by a mean 0.004 eV (0.6% of their mean size), and by at most 0.03."], "outcome": "The top is a saddle that was converged on DFT's forces, with a negative curvature along its mode. DFT relaxations from its two sides gave the structures before and after it. Those could stop at 0.05 eV/Å, so either may be a shelf and no true minimum.", "top_above_the_reactants_eV": {"rev-vdW-DF2": 0.9, "r²SCAN+rVV10": 0.96, "optB88-vdW": 0.92, "RPBE": 0.93, "range": "0.06 eV, 6% of their mean size (0.06 eV without RPBE)"}, "reaction_energy_eV": {"rev-vdW-DF2": -0.38, "r²SCAN+rVV10": -0.45, "optB88-vdW": -0.37, "RPBE": -0.36, "range": "0.09 eV, 23% of their mean size (0.08 eV without RPBE)", "signs": "agree"}, "rates": {"about": "By transition-state theory, at kT/h over the highest in free energy of the top and the two sides, with no tunnelling, diffusion or count of equivalent paths. Where two fragments meet, a constant is per site, and is to be multiplied by both coverages. The adsorbate's atoms vibrate harmonically on a rigid slab, with imaginary modes and those under 50 cm⁻¹ raised to that, which understates the entropy of what is loosely bound.", "°C": [200, 300, 400], "forward": {"rev-vdW-DF2_zero_point_change_to_the_top_eV": -0.18, "rev-vdW-DF2_prefactor_over_the_top_at_300_°C_per_s": "1.2e+13", "log10_rate_constant_per_s": {"rev-vdW-DF2": [5.3, 6.7, 7.8], "r²SCAN+rVV10": [4.6, 6.2, 7.3], "optB88-vdW": [5.0, 6.5, 7.5], "RPBE": [4.9, 6.4, 7.5], "range": [0.7, 0.5, 0.5], "range_without_RPBE": [0.7, 0.5, 0.5]}}, "backward": {"rev-vdW-DF2_zero_point_change_to_the_top_eV": -0.06, "rev-vdW-DF2_prefactor_over_the_top_at_300_°C_per_s": "1.6e+13", "log10_rate_constant_per_s": {"rev-vdW-DF2": [0.2, 2.5, 4.2], "r²SCAN+rVV10": [-1.2, 1.4, 3.2], "optB88-vdW": [0.0, 2.4, 4.1], "RPBE": [0.0, 2.4, 4.1], "range": [1.4, 1.1, 1.0], "range_without_RPBE": [1.4, 1.1, 1.0]}}}, "in_rev-vdW-DF2": {"apart": {"Mo(C6H6)*": "Mo to 4 Mo; C to 1 Mo (×3); C to 3 Mo; C to 2 Mo (×2)", "Mo(cyclo[CCHCHCHCHCH])*": "Mo to 4 Mo; C to 1 Mo (×3); C to 2 Mo (×2); C to 3 Mo", "H*": "H to 3 Mo"}, "along_the_path": {"before": {"eV_against_the_top_on_the_structures_mesh": -0.87, "parting_C4–H5_Å": 1.12, "bonded": "Mo to 4 Mo; C to 1 Mo (×3); C to 3 Mo; C to 2 Mo (×2)"}, "top": {"eV_against_the_top_on_the_structures_mesh": 0.0, "parting_C4–H5_Å": 1.68, "bonded": "Mo to 4 Mo; C to 1 Mo (×5); C to 3 Mo; H to 1 Mo"}, "after": {"eV_against_the_top_on_the_structures_mesh": -0.87, "parting_C4–H5_Å": 2.69, "bonded": "Mo to 4 Mo; C to 1 Mo (×3); C to 3 Mo; H to 3 Mo; C to 2 Mo (×2)"}}, "at_the_top": {"bonds_to_the_slab_Å": {"Mo1–Mo(s)": [2.39, 2.39, 2.71, 2.97], "C2–Mo(s)": [2.19], "C4–Mo(s)": [2.15, 2.47, 2.58], "H5–Mo(s)": [1.82], "C6–Mo(s)": [2.21], "C8–Mo(s)": [2.53], "C10–Mo(s)": [2.23], "C12–Mo(s)": [2.51]}, "own_bonds_Å": {"C2–C4": 1.46, "C4–C6": 1.47, "C6–C8": 1.44, "Mo1–C10": 2.57, "C8–C10": 1.47, "Mo1–H11": 2.16, "C2–C12": 1.43, "C10–C12": 1.47}, "bader_charge_e": -1.3, "bader_charges_e": {"Mo1": 0.02, "C2": -0.19, "C4": -0.38, "C6": -0.19, "C8": -0.15, "C10": -0.23, "C12": -0.16}, "work_function_eV": {"clean": 4.84, "with_it": 4.04}, "d_band_centre_of_the_bonded_atoms_when_clean_eV": -0.21, "largest_move_of_a_slab_atom_Å": 0.2, "wavenumbers_cm-1": "1084i 101 105 128 157 172 214 229 249 355 441 492 503 545 555 605 627 678 815 835 838 909 914 917 1032 1050 1078 1143 1246 1280 1288 1308 1374 1572 2608 3020 3033 3034 3049", "structure_Å": "Mo1 0.00 0.00 1.86; C2 -4.59 1.61 2.20; H3 -5.54 1.27 2.61; C4 -4.41 3.00 1.75; H5 -5.97 3.64 1.82; C6 -3.19 3.68 2.20; H7 -3.23 4.68 2.64; C8 -2.01 2.88 2.35; H9 -1.11 3.34 2.76; C10 -2.08 1.41 2.40; H11 -1.41 0.95 3.19; C12 -3.41 0.80 2.31; H13 -3.51 -0.22 2.70; Mo(s) 1.00 1.21 0.06; Mo(s) 1.93 -1.37 0.07; Mo(s) -1.75 1.24 0.20; Mo(s) -0.80 -1.35 0.06; Mo(s) -4.43 1.20 0.05; Mo(s) -5.47 3.84 0.08; Mo(s) -2.63 3.77 0.06"}}, "doubts": ["Some of these results are doubtful; see the notes after them."], "notes_on_the_results": {"doubts": ["Mo(C6H6)* has a ring that lies on the slab, and holds its Mo by only one carbon, so it's well on the way to splitting.", "Mo(cyclo[CCHCHCHCHCH])* has a ring that lies on the slab, and holds its Mo by only one carbon, so it's well on the way to splitting."]}, "run_times": ["a search for a fragment's poses with the learned potential PET-MAD (77 atoms): 190 s on 16 vCPUs (AMD EPYC).", "a search for a step's saddles with the learned potential PET-MAD, 2 runs (77 atoms): 420 to 541 s each on 16 vCPUs (AMD EPYC, Intel Xeon).", "rev-vdW-DF2 search for a saddle and its ends in our DFT code, with the learned potential PET-MAD choosing the steps, 3 runs (77 atoms): 410 to 760 s each on 16 vCPUs (AMD EPYC).", "rev-vdW-DF2 relaxation of a slab in our DFT code (64 atoms): 29 s on 16 vCPUs (AMD EPYC).", "rev-vdW-DF2 single point on a slab in our DFT code, with a search for lower electronic states, 3 runs (64 to 77 atoms): 20 to 285 s each on 16 vCPUs (AMD EPYC).", "r²SCAN+rVV10 single point on a slab in our DFT code, with a search for lower electronic states, 2 runs (64 to 77 atoms): 166 s each on 16 vCPUs (AMD EPYC).", "optB88-vdW single point on a slab in our DFT code, with a search for lower electronic states, 2 runs (64 to 77 atoms): 41 to 54 s each on 16 vCPUs (AMD EPYC).", "RPBE single point on a slab in our DFT code, with a search for lower electronic states, 2 runs (64 to 77 atoms): 45 to 92 s each on 16 vCPUs (AMD EPYC, Intel Xeon).", "searches for saddles and their ends with a learned potential, and not DFT (77 atoms): 22 s on one shared H100.", "rev-vdW-DF2 force constants of an adsorbate by finite differences in our DFT code, 3 runs (77 atoms): 448 to 1,773 s each on 16 vCPUs (AMD EPYC, Intel Xeon)."]}